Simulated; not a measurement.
{"formula": "CrO2", "space_group": "P4_2/mnm", "property": "relaxed structure and ground state", "method": {"name": "RPBE", "program": "dft", "in_general": "The crystal is relaxed with density functional theory in a plane-wave PAW code, using RPBE, a GGA functional, with spin. DFT starts from a learned potential's guess (PET-MAD or PET-OMat) where that lies near the starting structure, and from the starting structure too where the guess goes far. A few collinear magnetic orders are tried wherever a moment survives, and the relaxation keeps the starting symmetry unless such an order lowers it. All this is at 0 K, for perfectly ordered crystals, without zero-point energy, spin–orbit coupling, a Hubbard U or long-range dispersion forces.", "caveats": ["The ground state's runs didn't search the filling of the open d or f shell, so a state of lower energy, perhaps with a gap, may have been missed."]}, "values": {"volume_Å3_per_atom": 9.87, "density_g_per_cm3": 4.71, "formation_energy_eV_per_atom": -1.741, "band_gap_eV": 0.0, "magnetic_order": "ferromagnetic", "net_spin_moment_μB_per_formula_unit": 2.0, "largest_atomic_spin_moment_μB": 1.8}, "structure": {"cell": {"a": 4.486, "c": 2.943}, "sites": [["Cr", "2a", 0, 0, 0], ["O", "4f", 0.304, 0.304, 0]], "relaxed_in": "RPBE", "starting_structure": "a measured one from the Crystallography Open Database", "before_relaxation": {"space_group": "P4_2/mnm", "cell": {"a": 4.421, "c": 2.917}, "sites": [["Cr", "2a", 0, 0, 0], ["O", "4f", 0.301, 0.301, 0]]}}, "measured": ["Measured at an unlisted temperature: a = 4.421 Å and c = 2.917 Å (Baur and Khan, Acta Crystallographica B, 1971; COD 9007540). The relaxed volume is 3.9% larger. In the measured cell, the relaxed fractional coordinates put every atom within 0.02 Å of its measured place."], "notes_on_the_results": {"notes": ["Relaxed CrO₂: space group P4_2/mnm, 6 atoms in the primitive cell, 9.87 Å³ per atom, 4.71 g/cm³", "Neighbours: Cr has 6 O at 1.93 Å [CrO₆ octahedron, angles 80 to 100°]. O has 3 Cr at 1.93 Å. The shortest Cr–Cr distance is 2.94 Å.", "Formation energy: −1.741 eV per atom, from antiferromagnetic bcc Cr (space group Im-3m) and O₂ molecules.", "Magnetism: ferromagnetic, with a net moment of 2.00 μB per formula unit (μ₀M = 0.787 T). The moments within atomic spheres, whose radii are about 0.4 of each atom's shortest bond and so grow with it, are Cr 1.80, O −0.09 μB.", "This is the lowest state found from 16 collinear starts. On the structure relaxed from parallel spins, rougher runs with fewer k-points give the states these energies in meV per Cr, by the share of Cr–Cr pairs that are opposed: parallel, 0; none at 2.94 Å, 1/4 at 3.50 Å and half at 4.49 Å, +35; none at 2.94 Å, half at 3.50 Å and half at 4.49 Å, +63; half at 2.94 Å, 1/4 at 3.50 Å and none at 4.49 Å, +67; all at 2.94 Å, half at 3.50 Å and half at 4.49 Å, +150. With each relaxed and with the full k-points, the best other state lies 36 meV per Cr higher. The best other state turns over less often than the simplest orders do, as with two layers up and two down, or unevenly, as with one spin in four. The lowest of those simplest orders lies at +113 meV per Cr with the full k-points. The list leaves out further states, from +115 up.", "Band gap (RPBE): none, so it is a metal. Its electrons could fill whole bands, but these overlap the next by at least 1.02 eV. The density of states at the Fermi level, averaged over about 0.1 eV, is 0.20 per eV per atom. Its spin polarisation is 100%, in favour of the majority spin. It is a half-metal: the minority spin has a gap of 1.80 eV, with the Fermi level 0.92 eV above the gap's lower edge."]}, "run_times": {"this_calculation": ["RPBE single point, 23 runs: from 1 s (6 atoms, 300 k-points, light settings) to 17 s (12 atoms, 160 k-points, spin-polarised, light settings) on 4 vCPUs, summing to 2.5 min.", "RPBE single point, 3 runs (spin-polarised): from 13 s (12 atoms, 756 k-points) to 24 s (12 atoms, 720 k-points) on 16 vCPUs, summing to 57 s.", "RPBE relaxation (6 atoms, 648 k-points, spin-polarised, 6 steps): 17 s on 4 vCPUs (AMD EPYC).", "RPBE relaxation, 4 runs (spin-polarised): from 26 s (12 atoms, 350 k-points, 6 steps) to 40 s (24 atoms, 180 k-points, 7 steps) on 16 vCPUs, summing to 2.1 min.", "RPBE single point with band energies, 2 runs (6 atoms, 1,408 k-points, spin-polarised): 6 s (bands at 14 k-points) and 11 s (bands at 333 k-points) on 4 vCPUs (AMD EPYC).", "Together these used 61 vCPU-minutes."]}}